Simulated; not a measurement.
{"material": "Pm-3m CoAl(110) on Pm-3m FeCo(110)", "family": "joints between two conductors", "design": {"substrate": "FeCo", "film": "CoAl", "fit": 1}, "method": "One abrupt interface between two stoichiometric slabs in vacuum, at 0 K, with the film strained to the substrate. Indices are on the axes of each space group's standard setting. Each crystal was relaxed beforehand in r²SCAN+rVV10 in VASP. The learned potential PET-MAD ranked its faces and endings, and with D3 chose the arrangement, and but for magnetic metals and some other magnets set the film's thinning and inner displacements and each slab's far face, which DFT holds as they are. r²SCAN+rVV10 in our DFT code (PAW, 480 eV, dipole correction) relaxed up to 6 Å on each side of the interface, and the same atoms of each slab alone, for up to three pairs of endings. The values are those of the pair with the highest work of separation less the cost of its two cuts, which is the potential's less what the bare slabs gain in DFT.", "check_against_measurements": {"summary": "The works were compared with published values for 30 pairs. The 6 pairs of solid elements, whose values rest on estimated surface energies, were 0.27 J/m² off (root mean square), but the 24 of a metal on a carbide, nitride or boride, mostly measured as liquid drops and then raised by 28% (the median by which the solid metals' calculated surface energies exceed their liquids' measured surface tensions), were 1.3 J/m² too high on average, and their differences hardly beat predicting none (1.15 against 1.26 J/m²). The work functions of 41 faces, nearly all of elements, were 0.31 eV off, and 0.11 eV too low on average. Works between other compounds, and the distance, are unchecked. About a fifth of the library was added after this comparison: most of its magnets, ordered alloys and semimetals, every crystal of over 24 atoms, and those with Pr, Nd or a noble gas.", "properties": {"work of separation": {"bar": "missed, with an error in a change of 1.18 J/m², against a bar of 0.45 and 1.44 for predicting no change", "least_change_taken_as_resolved": "1.45 J/m²"}, "contact potential": {"bar": "missed, with an error in a change of 0.41 eV, against a bar of 0.30 and 0.82 for predicting no change", "least_change_taken_as_resolved": "0.45 eV"}}}, "warnings": ["Nothing tests how far the two crystals would react in time, or whether this interface could be grown. Other faces, endings or oxygen contents can give very different values."], "substrate": {"formula": "FeCo", "space_group": "Pm-3m", "lattice_lengths_A": [2.828, 2.828, 2.828], "face": "(110)", "cells_in_the_ending": 1, "outer_planes_before_relaxing": "FeCo, FeCo at 2.0 Å", "on_the_relaxed_bare_face": "each element's outermost atom lies at a depth of 0.0 Å for Fe and 0.1 Å for Co", "bare_work_function_eV": 5.01}, "film": {"formula": "CoAl", "space_group": "Pm-3m", "lattice_lengths_A": [2.817, 2.817, 2.817], "face": "(110)", "cells_in_the_ending": 1, "outer_planes_before_relaxing": "CoAl, CoAl at 2.0 Å", "on_the_relaxed_bare_face": "each element's outermost atom lies at a depth of 0.0 Å for Al and 0.2 Å for Co", "note": "The lattice lengths are the unstrained crystal's, and the bare levels the strained film's.", "bare_work_function_eV": 5.0}, "fit": "1 cell of CoAl(110) on 1 of FeCo(110), with [001] along [001], in 11.3 Å² and 24 atoms; the film is strained by +0.4% and +0.4% in the plane and +0.0% along its normal", "values": {"work_of_separation_J_per_m2": 5.83, "shortest_distance_across_A": 2.42, "contact_potential_eV": -0.01}, "standard_errors": {}, "definitions": {"work_of_separation_J_per_m2": "The energy to part the interface into two relaxed slabs, with the film still strained.", "shortest_distance_across_A": "The shortest distance between an atom of the substrate and one of the film.", "contact_potential_eV": "The film's work function less the substrate's, on the bare faces that join."}, "search": ["the learned potential PET-MAD, with D3's dispersion, relaxed 32 placings, and has a work of separation of 5.39 J/m² for this one", "FeCo ends, before relaxing and in one cell of its face, in FeCo, FeCo at 2.0 Å", "CoAl ends, before relaxing and in one cell of its face, in CoAl, CoAl at 2.0 Å", "the potential has no spin, and was given Cr in place of Fe and Ni in place of Co", "in the search, ferromagnetic FeCo kept its bulk's structure throughout"], "other_endings": [], "bonding": "shortest distance across 2.42 Å (Co–Fe, the film's atom first); contacts within 1.17 times their covalent radii and 0.7 Å of both atoms' shortest: Co–Fe 17.7 per nm² at 2.42 Å, Al–Co 17.7 per nm² at 2.50 Å, Al–Fe 17.7 per nm² at 2.81–2.82 Å, Co–Co 17.7 per nm² at 2.86 Å", "structure": {"cell_A": [[2.828, 0.0, 0.0], [0.0, 3.999, 0.0], [0.0, 0.0, 35.84]], "symbols": "Fe Co Fe Co Fe Co Fe Co Fe Co Fe Co Co Al Co Al Co Al Co Al Co Al Co Al", "substrate_atoms": 12, "positions_from_the_learned_potential_A": [[0.0, 2.0, 6.94], [1.41, 0.0, 6.94], [0.0, 0.0, 8.94], [1.41, 2.0, 8.94], [0.0, 2.0, 10.94], [1.41, 0.0, 10.94], [0.0, 0.0, 12.94], [1.41, 2.0, 12.94], [0.0, 2.0, 14.94], [1.41, 0.0, 14.94], [0.0, 0.0, 16.93], [1.41, 2.0, 16.93], [1.41, 2.02, 28.75], [2.83, 0.03, 28.9], [1.41, 0.02, 26.82], [2.83, 2.02, 26.86], [1.41, 2.02, 24.86], [2.83, 0.02, 24.87], [1.41, 0.02, 22.89], [0.0, 2.02, 22.89], [1.41, 2.02, 20.91], [2.83, 0.02, 20.91], [1.41, 0.02, 18.9], [2.83, 2.02, 18.92]], "relaxed_positions_A": [[0.0, 2.0, 6.94], [1.41, 0.0, 6.94], [0.0, 0.0, 8.94], [1.41, 2.0, 8.94], [0.0, 2.0, 10.94], [1.41, 0.0, 10.94], [0.0, -0.0, 12.93], [1.41, 2.0, 12.94], [-0.0, 2.0, 14.93], [1.41, 0.01, 14.94], [-0.0, 0.01, 16.96], [1.41, 2.01, 16.89], [1.41, 2.01, 28.82], [2.83, 0.02, 28.97], [1.41, 0.01, 26.89], [2.83, 2.01, 26.93], [1.41, 2.01, 24.93], [2.83, 0.01, 24.94], [1.41, 0.01, 22.94], [0.0, 2.01, 22.95], [1.41, 2.01, 20.97], [2.83, 0.01, 20.95], [1.41, 0.01, 18.93], [2.83, 2.01, 18.95]], "largest_force_eV_per_A": 0.053}, "run_times": ["structure search with the learned potential PET-MAD and D3 (24 atoms): 75 s on 16 vCPUs (AMD EPYC).", "r²SCAN+rVV10 relaxation of a slab in our DFT code, 3 runs (12 to 24 atoms): 26 to 162 s each on 16 vCPUs (AMD EPYC, Intel Xeon).", "r²SCAN+rVV10 single point of a slab in our DFT code, 3 runs (12 to 24 atoms): 11 to 221 s each on 16 vCPUs (AMD EPYC, Intel Xeon)."]}